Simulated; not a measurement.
{"formula": "MnPt2Cu", "space_group": "P4/mmm", "property": "surface energy and work function", "of": {"face": "(1 0 0)", "terminations": ["PtCu, with MnPt at 1.97 Å beneath it as cut", "MnPt, with PtCu at 1.97 Å beneath it as cut"]}, "method": {"name": "r²SCAN on a slab", "program": "dft", "known_error": "In our r²SCAN tests on four faces of Fe and Ni, work functions were 0.25 to 1.0 eV too low, and Fe's mean surface energy matched measurement; other magnets' are untested."}, "notes": ["The slab was started in the crystal's magnetic order, and no other was tried at the face.", "The surface stress is rough: in our test on one face of a metal, it went from 0.8 to 1.9 N/m with the mesh and the thickness.", "The moments are sizes, for each element's outermost atoms, however deep those lie. Each is within a sphere whose radius is about 0.4 of its atom's shortest bond, so a change in that bond at the face changes the value by that alone.", "The cut breaks 14.0 Mn–Cu (2.78 Å), 14.0 Mn–Pt (2.68 Å), 14.0 Pt–Cu (2.68 Å) and 14.0 Pt–Pt (2.78 Å) bonds per nm², for the two new faces together.", "The slab's two sides differ, so its energy and stress are their means, and any pair of numbers is in the order of the terminations.", "The slab is bare and stoichiometric. A learned potential (PET-OMat) chose its cut and starting positions, from which r²SCAN relaxed it, with its middle held. A reconstruction may have been missed, and no other thickness was tried.", "The values leave out spin–orbit coupling.", "The remaining notes are on the crystal's structure and ground state.", "r²SCAN can give a metal moments that are too large, or that the real one lacks, and can choose the wrong order."], "caution": "The crystal's structure or ground state is in some doubt; see the notes after the results.", "values": {"mean_surface_energy_J_per_m2": 2.03, "work_function_eV": [4.99, 4.73], "mean_tensile_surface_stress_averaged_over_directions_N_per_m": 1.8, "outer_atoms_move_out_from_slab_middle_A": [{"Pt": -0.07, "Cu": -0.05}, {"Mn": 0.07, "Pt": -0.08}], "moment_within_spheres_of_topmost_atoms_μB": [{"Mn": 4.02}, {"Mn": 4.27}], "their_moment_within_spheres_in_the_crystal_μB": [{"Mn": 4.03}, {"Mn": 4.03}]}, "structure": {"cell": {"a": 3.932, "c": 3.646}, "sites": [["Mn", "1a", 0, 0, 0], ["Pt", "2e", 0, 0.5, 0.5], ["Cu", "1c", 0.5, 0.5, 0]], "relaxed_in": "r²SCAN", "starting_structure": "a calculated one from the Open Quantum Materials Database", "slab": {"atoms": 16, "thickness_A": 15.8, "surface_cell": {"a": 3.65, "b": 3.93, "gamma": 90.0}}}, "ground_state": {"method": "r²SCAN", "program": "dft", "energy_above_hull_meV_per_atom": 0, "magnetic_order": "antiferromagnetic"}, "notes_on_the_results": {"notes": ["The remaining notes are on the crystal's structure and ground state.", "Learned potentials relaxed some other structures of this formula and put them higher, and DFT didn't calculate them, so one may still be lower."]}, "run_times": {"this_property": ["The learned potential PET-OMat, first guess at the structure, which DFT may not use (8 atoms): 8 s on 4 vCPUs (AMD EPYC).", "The learned potential PET-OMat, screening and relaxations of candidate slabs, 3 runs (at most 96 atoms): from 26 s (1 face) to 2.0 min (13 faces) on 16 vCPUs (AMD EPYC), summing to 3.0 min.", "r²SCAN relaxation in a fixed cell, 3 runs (spin-polarised, cell with vacuum, 4 steps): from 43 s (16 atoms, 100 k-points) to 1.7 min (40 atoms, 28 k-points) on 16 vCPUs (AMD EPYC), summing to 3.4 min.", "r²SCAN single point, 6 runs (spin-polarised): from 21 s (8 atoms, 1,764 k-points) to 2.5 min (40 atoms, 66 k-points, cell with vacuum) on 16 vCPUs (AMD EPYC), summing to 6.0 min.", "Together these used 3.3 vCPU-hours.", "These runs were for 3 cuts of its faces together."]}}